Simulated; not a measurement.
{"formula": "RbK2CeI6", "space_group": "R3", "property": "relaxed structure and formation energy", "method": {"name": "r²SCAN+U (U = 1 eV on Ce)", "program": "dft", "known_error": "On oxides and halides of Ce and uranium in our tests, it missed measured formation enthalpies by 0.04 eV per atom on average."}, "notes": ["A learned potential took the relaxation's first steps, and DFT finished it. No distortion of lower symmetry was looked for, except any that an order of spins or orbitals brings, so the crystal may be unstable against one.", "The values with spin–orbit coupling rest on a further run, with no atom moved and the spins started along c. All the others leave it out.", "The hull is built from a list of measured and predicted phases of these elements, in the same method. Most of those were relaxed by a learned potential and then loosely by DFT, which in a few left the potential's cell as it was.", "The energies of the metals with a U, and of O₂, F₂ and Cl₂, each have a shift that is fitted to measured formation enthalpies.", "A label such as K1 counts that element's sites, in the structure's order.", "The formation energy is relative to bcc Rb, bcc K, Ce's fitted energy and solid I₂.", "The electrons with a U may settle in several states, and this is the lowest that a search found in this cell. The moment on Ce is the spin alone, without the orbital moment, which opposes the spin and is usually larger.", "The formation energy isn't corrected for spin–orbit coupling.", "In our tests on UO₂, CeO₂ and CeF₃, the gap in r²SCAN+U was about 1 to 3 eV too narrow (against the measured gaps in Chen and Kaltsoyannis, J. Phys. Chem. C 126, 11426, 2022; Lukens et al., Chemical Science, 2023; and Itoh et al., Journal of Luminescence, 2009).", "r²SCAN+U can choose the wrong magnetic order, or give one to a crystal that really has none."], "caution": "Some of these results are doubtful; see the notes after them.", "structure": {"cell": {"a": 8.774, "c": 23.04}, "sites": [["Rb", "3a", 0, 0, 0], ["K", "3a", 0, 0, 0.1981], ["K", "3a", 0, 0, 0.7111], ["Ce", "3a", 0, 0, 0.5111], ["I", "9b", 0.0476, 0.3479, 0.1035], ["I", "9b", 0.0539, 0.6725, 0.2634]], "relaxed_in": "r²SCAN+U (U = 1 eV on Ce)", "before_relaxation": {"source": "a calculated one from the Alexandria database", "space_group": "R3", "cell": {"a": 8.838, "c": 23.395}, "sites": [["Rb", "3a", 0, 0, 0], ["K", "3a", 0, 0, 0.1984], ["K", "3a", 0, 0, 0.7098], ["Ce", "3a", 0, 0, 0.5104], ["I", "9b", 0.049, 0.3503, 0.1039], ["I", "9b", 0.0537, 0.6684, 0.2613]]}}, "values": {"formation_energy_eV_per_atom": -1.716, "energy_above_hull_meV_per_atom": 29, "band_gap_eV": 2.11, "gap_is_direct": true, "least_direct_gap_eV": 2.11, "density_g_per_cm3": 3.45, "volume_Å3_per_atom": 51.21, "magnetic_order": "ferromagnetic", "kind_of_order_is_decided_in_this_method": false, "net_moment_μB_per_formula_unit": 1.0, "band_gap_with_spin_orbit_eV": 2.04, "dimensions_of_bonding": 3, "is_polar": true, "nearest_neighbours_Å": {"Ce–I": 3.17, "K–I": 3.48, "Rb–I": 3.59}, "neighbours": {"Rb": "6 I (3 at 3.59 and 3 at 3.73 Å) [RbI₆ octahedron, angles 83 to 101°]", "K1": "6 I (3 at 3.48 and 3 at 3.60 Å) [KI₆ octahedron, angles 76 to 103°]", "K2": "6 I (3 at 3.55 and 3 at 3.62 Å) [KI₆ octahedron, angles 73 to 106°]", "Ce": "6 I at 3.17 Å [CeI₆ octahedron, angles 85 to 94°]", "I1": "1 Ce at 3.17 Å, 2 K at 3.55 and 3.60 Å and 1 Rb at 3.73 Å", "I2": "1 Ce at 3.17 Å, 2 K at 3.48 and 3.62 Å and 1 Rb at 3.59 Å"}, "lowest_mixture_of_other_formulas": [{"formula": "K2CeI5", "space_group": "Pnma", "share_of_atoms": 0.4, "formation_energy_eV_per_atom": -1.741, "structure_is_from": "the Materials Project"}, {"formula": "Rb2CeI5", "space_group": "Pnma", "share_of_atoms": 0.4, "formation_energy_eV_per_atom": -1.766, "structure_is_from": "the Materials Project"}, {"formula": "KI", "space_group": "Fm-3m", "share_of_atoms": 0.2, "formation_energy_eV_per_atom": -1.71, "structure_is_from": "the Materials Project"}], "energy_above_that_mixture_meV_per_atom": 29}, "notes_on_the_results": {"notes": ["Another structure of this formula, one from the Materials Project in space group Fm-3m, lies 119 meV per atom above the crystal.", "The magnetic order is undecided, since the lowest states are too close to rank with confidence. The spins lie 8.8 Å or more apart and hardly couple, so they would be paramagnetic at all but the lowest temperatures.", "Occupations of the f shells' natural orbitals, out of 1 for each spin, with U = 1 eV on Ce: Ce, majority 1.00, 0.04 × 2, 0.03, 0.01 × 3 and minority 0.02 × 3, 0.01 × 3, 0.00.", "The band gap is direct, at the zone-boundary point k = (0, 0, 1.5). Both edges of the gap belong to the majority spin. The valence bands are as high at the zone-boundary point k = (0.5, 0, 0.5), to within 0.01 eV. Here k is in the reciprocal axes of the conventional cell."]}, "run_times": {"relaxation_and_ground_state": ["The learned potential PET-MAD, first guess at the structure, which DFT may not use (10 atoms): 10 s on 4 vCPUs (AMD EPYC).", "r²SCAN+U single point, 7 runs (10 atoms): from 44 s (16 k-points, light settings) to 1.9 min (25 k-points, spin-polarised) on 4 vCPUs (Intel Xeon), summing to 8.2 min.", "r²SCAN+U single point, 3 runs (20 atoms, spin-polarised, light settings): from 23 s to 68 s (both of those: 16 k-points) on 16 vCPUs (Intel Xeon), summing to 2.1 min.", "r²SCAN+U search for the lowest filling of the orbitals, 2 runs (10 atoms, 9 k-points, spin-polarised, light settings): 44 s to 1.7 min each on 4 vCPUs (Intel Xeon).", "r²SCAN+U relaxation, 4 runs (spin-polarised): from 1.8 min (10 atoms, 98 k-points, 2 steps) to 14 min (20 atoms, 64 k-points, 2 steps) on 16 vCPUs (Intel Xeon), summing to 22 min.", "r²SCAN+U single point with band energies, 2 runs (10 atoms, 128 k-points, spin-polarised): 1.8 min (bands at 35 k-points) and 1.9 min (bands at 43 k-points) on 16 vCPUs (Intel Xeon).", "r²SCAN+U single point with band energies (10 atoms, 16 k-points, bands at 14 k-points, spin-polarised): 2.1 min on 4 vCPUs (Intel Xeon).", "r²SCAN+U+SOC single point with band energies (10 atoms, 16 k-points, bands at 14 k-points): 6.8 min on 16 vCPUs (Intel Xeon).", "Together these used 10 vCPU-hours."]}}